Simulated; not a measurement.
{"formula": "LiVO(PO4)", "space_group": "Pnma", "property": "electric field gradients and quadrupole couplings", "method": {"name": "r²SCAN+U (U = 1 eV on V)", "program": "dft", "known_error": "In our tests on 74 crystals, none a known magnet or with a U, 83 quadrupole couplings lay typically 10% from the measured ones, but small ones can be far off, and in four salts with nearly degenerate d orbitals Fe's Mössbauer splittings were mostly 1.6 to 3 times too large."}, "notes": ["The gradients are for atoms at rest. Vzz is the tensor's principal value of largest size. A coupling is the size of eQVzz/h, for the isotope's tabulated quadrupole moment Q (Stone, IAEA, INDC(NDS)-0833, 2021). A site's number counts its element's sites in the structure's order.", "The gradients are those of the magnetic state, whose order, uneven filling of the orbitals or slight distortion can give a site a gradient or an asymmetry that the structure's symmetry forbids. Where it makes a site's atoms differ, the largest is given. An NQR line leaves out the hyperfine field of that order, which would split it.", "The remaining notes are on the crystal's structure and ground state.", "r²SCAN+U can choose the wrong magnetic order, or give one to a crystal that really has none.", "A U can give moments to a compound with one d electron that really has none, as it does the metal SrVO₃, and VO₂, whose ions really pair."], "caution": "The crystal's structure or ground state is in some doubt; see the notes after the results.", "values": {"sites": {"Li": {"Vzz_1e21_V_per_m2": -0.113, "asymmetry": 0.2, "isotope": "7Li", "quadrupole_coupling_size_MHz": 0.109, "highest_NQR_line_MHz": 0.055}, "V": {"Vzz_1e21_V_per_m2": 7.19, "asymmetry": 0.16, "Vzz_axis": "towards a neighbouring O", "isotope": "51V", "quadrupole_coupling_size_MHz": 9.04, "highest_NQR_line_MHz": 1.93}, "P": {"Vzz_1e21_V_per_m2": 0.65, "asymmetry": 0.27}, "O1": {"Vzz_1e21_V_per_m2": 10.4, "asymmetry": 0.29, "isotope": "17O", "quadrupole_coupling_size_MHz": 6.43, "highest_NQR_line_MHz": 1.9}, "O2": {"Vzz_1e21_V_per_m2": 9.79, "asymmetry": 0.32, "isotope": "17O", "quadrupole_coupling_size_MHz": 6.06, "highest_NQR_line_MHz": 1.78}, "O3": {"Vzz_1e21_V_per_m2": 0.8, "asymmetry": 0.2, "isotope": "17O", "quadrupole_coupling_size_MHz": 0.496, "highest_NQR_line_MHz": 0.148}, "O4": {"Vzz_1e21_V_per_m2": 9.72, "asymmetry": 0.35, "isotope": "17O", "quadrupole_coupling_size_MHz": 6.01, "highest_NQR_line_MHz": 1.76}}}, "structure": {"cell": {"a": 7.374, "b": 6.297, "c": 7.215}, "sites": [["Li", "4a", 0, 0, 0], ["V", "4c", 0.1716, 0.25, 0.2792], ["P", "4c", 0.3744, 0.25, 0.8742], ["O", "4c", 0.0467, 0.25, 0.5097], ["O", "4c", 0.2035, 0.25, -0.0012], ["O", "4c", 0.3864, 0.25, 0.3413], ["O", "8d", 0.1286, 0.5555, 0.245]], "relaxed_in": "r²SCAN+U (U = 1 eV on V)", "starting_structure": "a calculated one from the Materials Project"}, "ground_state": {"method": "r²SCAN+U", "program": "dft", "energy_above_hull_meV_per_atom": 0, "magnetic_order": "antiferromagnetic"}, "notes_on_the_results": {"notes": ["By Löwdin's projections, V's d orbitals hold 3.16 electrons, and dxy + dx²−y² − (dxz + dyz)/2 − dz² is +0.41, with z along the axis of Vzz. These counts move charge from anions to cations, so they compare only between sites with like neighbours, and to about 0.03 electron. A positive imbalance makes Vzz more positive, but uneven p orbitals, which aren't counted, often outweigh it.", "The remaining notes are on the crystal's structure and ground state.", "The electrons with a U may settle in several states, and this is the lowest that a search found in this cell."]}, "run_times": {"this_property": ["r²SCAN+U single point with electric field gradients (32 atoms, 120 k-points, spin-polarised): 46 s on 16 vCPUs (AMD EPYC).", "r²SCAN+U single point (32 atoms, 120 k-points, spin-polarised): 68 s on 16 vCPUs (AMD EPYC).", "Together these used 30 vCPU-minutes."]}}